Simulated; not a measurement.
{"formula": "Cs3AcAs2O6", "space_group": "P-3m1", "property": "effective masses", "method": {"name": "r²SCAN without spin–orbit coupling or phonons, as the bare bands' conductivity masses, averaged over each edge's carriers at 300 K", "program": "The DFT code and BoltzTraP2 26.3.1", "known_error": "In our tests against HSE06 with spin–orbit coupling, r²SCAN's mean masses were 8% off for the electrons of 12 semiconductors and 13% off for the holes of nine, which were mostly too light."}, "notes": ["A carrier's mass is the harmonic mean over directions.", "The distance to the next band is the least at one k-point, among the states within 0.1 eV of the edge.", "The remaining notes are on the crystal's structure and ground state.", "The gap in r²SCAN is typically 20 to 30% too narrow, by our tests."], "structure": {"cell": {"a": 6.299, "c": 7.921}, "sites": [["Cs", "1a", 0, 0, 0], ["Cs", "2d", "1/3", "2/3", 0.3168], ["Ac", "1b", 0, 0, 0.5], ["As", "2d", "1/3", "2/3", 0.7796], ["O", "6i", 0.188, 0.812, 0.6803]], "relaxed_in": "r²SCAN", "starting_structure": "a calculated one from the Alexandria database"}, "values": {"electron_mass_mₑ": 2.0, "electron_masses_by_direction_mₑ": {"in the ab plane": 1.5, "along c": 5.1}, "electron_density_of_states_mass_mₑ": 4.1, "effective_density_of_conduction_states_at_300_K_per_cm3": 2.1e+20, "conduction_bottom_at": "Γ", "distance_to_the_next_conduction_band_eV": 0.0, "hole_mass_mₑ": 1.6, "hole_masses_by_direction_mₑ": {"in the ab plane": 1.9, "along c": 1.3}, "hole_density_of_states_mass_mₑ": 3.5, "effective_density_of_valence_states_at_300_K_per_cm3": 1.7e+20, "valence_top_at": "L", "distance_to_the_next_valence_band_eV": 0.24}, "ground_state": {"method": "r²SCAN", "program": "dft", "energy_above_hull_meV_per_atom": 0, "magnetic_order": "none"}, "notes_on_the_results": {"notes": ["Two bands meet at the conduction bottom, to within 5 meV."]}, "run_times": {"this_property": ["r²SCAN single point with band energies (12 atoms, 36 k-points, bands at 31 k-points): 16 s on 4 vCPUs (Intel Xeon).", "r²SCAN single point with band energies, 4 runs (12 atoms, 36 k-points): from 18 s (bands at 207 k-points) to 42 s (bands at 320 k-points) on 16 vCPUs (Intel Xeon), summing to 2.0 min.", "BoltzTraP2, band interpolation and Boltzmann transport (12 atoms, 4 bands, 461 irreducible k-points): 5 s on 4 vCPUs (Intel Xeon).", "Together these used 33 vCPU-minutes."]}}